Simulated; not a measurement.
{"formula": "Sc3VRu4", "space_group": "R-3m", "property": "relaxed structure and formation energy", "method": {"name": "r²SCAN", "program": "dft", "known_error": "On alloys and other crystals with few anions or none in our tests, it missed measured formation enthalpies by 0.05 eV per atom and volumes by 1.5% on average. Its competing phases and elements may have used any of our builds. Put on one zero, their energies agreed within 0.13 meV per atom in nine of ten, but about one magnetic run in fifty ended in another state."}, "notes": ["A learned potential took the relaxation's first steps, and DFT finished it. No distortion of lower symmetry was looked for, except any that an order of spins or orbitals brings, so the crystal may be unstable against one.", "The hull is built from a list of measured and predicted phases of these elements, in the same method. Most of those were relaxed by a learned potential and then loosely by DFT, which in a few left the potential's cell as it was.", "In our tests the cohesive energies of 22 transition metals missed by 0.4 eV per atom on average, and a compound carries its elements' errors in proportion.", "The states at the Fermi level are averaged over about 0.1 eV.", "A label such as Sc1 counts that element's sites, in the structure's order.", "The formation energy is relative to hcp Sc (ferromagnetic in r²SCAN, unlike the real metal; the moments lower that metal by about 40 meV per Sc atom), bcc V and hcp Ru."], "caution": "Some of these results are doubtful; see the notes after them.", "values": {"formation_energy_eV_per_atom": -0.55, "energy_above_hull_meV_per_atom": 5, "cohesive_energy_eV_per_atom": 5.79, "band_gap_eV": 0.0, "states_at_fermi_level_per_eV_per_atom": 0.48, "unenhanced_sommerfeld_coefficient_mJ_per_K2_per_mol_of_atoms": 1.14, "density_g_per_cm3": 7.93, "volume_Å3_per_atom": 15.44, "magnetic_order": "none", "dimensions_of_bonding": 3, "is_polar": false, "nearest_neighbours_Å": {"V–Ru": 2.59, "Sc–Ru": 2.6}, "neighbours": {"Sc1": "8 Ru (6 at 2.76 and 2 at 2.82 Å) and 6 Sc at 3.14 Å", "Sc2": "8 Ru at 2.60 to 2.85 Å, 3 V at 3.13 Å and 3 Sc at 3.14 Å", "V": "8 Ru (2 at 2.59 and 6 at 2.68 Å) and 6 Sc at 3.13 Å", "Ru1": "5 Sc (1 at 2.60, 3 at 2.75 and 1 at 2.82 Å), 3 V at 2.68 Å and 6 Ru (3 at 3.02 and 3 at 3.13 Å)", "Ru2": "1 V at 2.59 Å, 7 Sc (3 at 2.68, 3 at 2.76 and 1 at 2.85 Å) and 3 Ru at 3.13 Å"}, "lowest_mixture_of_other_formulas": [{"formula": "Sc2VRu3", "space_group": "Cmmm", "share_of_atoms": 0.75, "formation_energy_eV_per_atom": -0.554, "structure_is_from": "Alexandria"}, {"formula": "ScRu", "space_group": "Pm-3m", "share_of_atoms": 0.25, "formation_energy_eV_per_atom": -0.559, "structure_is_from": "the Materials Project"}], "energy_above_that_mixture_meV_per_atom": 5}, "structure": {"cell": {"a": 4.436, "c": 21.747}, "sites": [["Sc", "3a", 0, 0, 0], ["Sc", "6c", 0, 0, 0.2496], ["V", "3b", 0, 0, 0.5], ["Ru", "6c", 0, 0, 0.1299], ["Ru", "6c", 0, 0, 0.3807]], "relaxed_in": "r²SCAN", "before_relaxation": {"source": "a guess, made by putting other elements into another crystal's structure, and relaxing or resizing it with learned potentials", "space_group": "R-3m", "cell": {"a": 4.448, "c": 21.752}, "sites": [["Sc", "3a", 0, 0, 0], ["Sc", "6c", 0, 0, 0.25], ["V", "3b", 0, 0, 0.5], ["Ru", "6c", 0, 0, 0.1298], ["Ru", "6c", 0, 0, 0.3809]]}}, "notes_on_the_results": {"notes": ["Learned potentials relaxed some other structures of this formula and put them higher, and DFT didn't calculate them, so one may still be lower. The nearest is in space group P4/mmm, and is estimated to lie about 10 meV per atom higher.", "The relaxed crystal is itself among the listed phases, one built by analogy with a form of Sc₃HfRu₄.", "No lower state came from starting with parallel or opposed spins."]}, "run_times": {"relaxation_and_ground_state": ["The learned potential PET-OMat, first guess at the structure, which DFT may not use (8 atoms): 8 s on 4 vCPUs (AMD EPYC).", "r²SCAN single point, 7 runs: from 8 s (8 atoms, 256 k-points, light settings) to 29 s (16 atoms, 128 k-points, spin-polarised, light settings) on 4 vCPUs (Intel Xeon), summing to 2.1 min.", "r²SCAN single point, 2 runs (16 atoms, 128 k-points, spin-polarised, light settings): 20 to 22 s each on 16 vCPUs (Intel Xeon).", "r²SCAN relaxation (8 atoms, 338 k-points, 5 steps): 20 s on 4 vCPUs (Intel Xeon).", "r²SCAN single point with band energies (8 atoms, 392 k-points, bands at 180 k-points): 28 s on 4 vCPUs (Intel Xeon).", "Together these used 23 vCPU-minutes."]}}